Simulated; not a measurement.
{"formula": "RbFeBr3", "space_group": "C2/c", "property": "magnetic ordering temperature, exchange couplings and magnons", "method": {"name": "r²SCAN+U+rVV10 (U = 2.5 eV on Fe) fit to collinear orders' energies, with a classical Monte Carlo", "program": "The DFT code and UppASD 6.0.2", "known_error": "On oxides and fluorides with a U it was mostly too low, and came within a quarter of the measured ordering temperature for 7 of 9 in our first test but only 1 of 11 in a second, where it gave 0.1 to 2 times the measured one, and it was far too high for a ferromagnetic iodide."}, "notes": ["These values belong to the calculated collinear order, which may well not be the real one, and another order would have others.", "The couplings are from the energies of collinear orders, with the relaxed crystal held. 12 runs were made, in cells of up to 40 atoms. The k-meshes have 8 to 18 points.", "The Curie–Weiss temperature is much rougher than an ordering temperature, and can have the wrong sign where couplings compete.", "With the same couplings, quantum spins S would have mean-field and Curie–Weiss temperatures (S + 1)/S times as large as these classical ones.", "With a U the couplings and magnons may still be too strong. Classical spins order too low, which can hide that in the temperature.", "The remaining notes are on the crystal's structure and ground state.", "In our tests on five chlorides and bromides, the gap in r²SCAN with a U was up to 1.5 eV too narrow.", "r²SCAN+U+rVV10 can choose the wrong magnetic order, or give one to a crystal that really has none.", "With a U, an order of the d orbitals can distort a crystal far more than it really does."], "caution": "Some of these results are doubtful; see the notes after them.", "structure": {"cell": {"a": 7.338, "b": 12.854, "c": 6.316, "beta": 94.09}, "sites": [["Rb", "4e", 0, 0.3283, 0.25], ["Fe", "4a", 0, 0, 0], ["Br", "4e", 0, 0.8337, 0.25], ["Br", "8f", 0.2495, 0.0807, 0.2829]], "relaxed_in": "r²SCAN+U+rVV10 (U = 2.5 eV on Fe)", "starting_structure": "a calculated one, made by putting other elements into a structure from the Materials Project or the Crystallography Open Database and relaxing it with the learned potential PET-OMat"}, "values": {"neel_temperature_K": null}, "ground_state": {"method": "r²SCAN+U+rVV10", "program": "dft", "energy_above_hull_meV_per_atom": 0, "magnetic_order": "antiferromagnetic"}, "notes_on_the_results": {"notes": ["The fit is too poor for any of the figures below to be given as a value. Such a misfit comes from couplings of more than two spins, from orbitals that are filled differently in different orders, or from longer couplings than could be fitted.", "They are fitted to E = −Σ J e·e over pairs of unit vectors, so a positive J favours parallel spins. There are 5 couplings, out to 7.4 Å, which take in those of longer bonds. Of the couplings, 2 are too small to tell from none, and taken as none. The fit misses the energies by 0.48 meV per spin, where those energies span 5.8 meV per spin. The spins are Fe 4.0 μB, by the orders' net moments.", "The chief couplings in meV, each with the first atom's number of such neighbours and how their spins lie: Fe–Fe −1.98 (2 at 3.16 Å, opposed), −0.63 (2 at 7.34 Å, parallel), −0.67 (2 at 7.40 Å, opposed).", "All of one atom's couplings add up to: Fe +4.03 meV. In such a sum each counts as positive where it favours this order. In the model, parallel spins lie 5.3 meV per spin above this order, with the structure held.", "Cooled in UppASD, the model ends in a spiral or canted state, 0.69 meV per spin below this order. That gain is 25.6% of the cooled state's energy. In that state the Fe–Fe pairs at 7.34 Å that are parallel in this order have a mean cosine of −1.00, and the Fe–Fe pairs at 7.40 Å that are opposed in this order have a mean cosine of −0.32. The gain is under twice what the fit misses its own energies by, so it doesn't show which state is really lower.", "In a classical Monte Carlo (UppASD) the cooled state orders at 8.9 K, against 21 K in mean field. That state isn't the collinear order that was calculated. The Curie–Weiss temperature is −25 K for these classical spins.", "The remaining notes are on the crystal's structure and ground state.", "The crystal's relaxation began in space group P6_3/mmc with 10 atoms in the primitive cell, and didn't keep that symmetry."]}, "run_times": {"this_property": ["r²SCAN+U+rVV10 single point, 12 runs (spin-polarised): from 12 s (20 atoms, 18 k-points) to 82 s (40 atoms, 9 k-points) on 16 vCPUs, summing to 7.1 min.", "UppASD, classical Heisenberg Monte Carlo temperature scan with the model's ground state (4 spins and 12 couplings per cell, supercells of some thousands of spins): 28 s on 16 vCPUs (AMD EPYC).", "Together these used 2.0 vCPU-hours."]}}